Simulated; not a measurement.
{"formula": "Cr3FePd12", "space_group": "P4/mmm", "property": "electric field gradients and quadrupole couplings", "method": {"name": "r²SCAN", "program": "our DFT code", "known_error": "In our tests on 74 crystals, none a known magnet or with a U, 83 quadrupole couplings lay typically 10% from the measured ones, but small ones can be far off, and in four salts with nearly degenerate d orbitals Fe's Mössbauer splittings were mostly 1.6 to 3 times too large."}, "notes": ["The gradients are for atoms at rest. Vzz is the tensor's principal value of largest size. A coupling is the size of eQVzz/h, for the isotope's tabulated quadrupole moment Q (Stone, IAEA, INDC(NDS)-0833, 2021). A site's number counts its element's sites in the structure's order.", "The gradients are those of the magnetic state, whose order, uneven filling of the orbitals or slight distortion can give a site a gradient or an asymmetry that the structure's symmetry forbids. Where it makes a site's atoms differ, the largest is given. An NQR line leaves out the hyperfine field of that order, which would split it.", "The remaining notes are on the crystal's structure and ground state.", "r²SCAN puts the magnetic metals Cr, Fe and Co too low in energy beside many of their compounds, so one that has been made can seem unstable, most of all where that element is among its competing phases.", "r²SCAN can give a metal moments that are too large, or that the real one lacks, and can choose the wrong order."], "caution": "Some of these results are doubtful; see the notes after them.", "values": {"sites": {"Cr1": {"Vzz_1e21_V_per_m2": 0.31, "asymmetry": 0.0, "Vzz_axis": "along c", "isotope": "53Cr", "quadrupole_coupling_size_MHz": 1.14, "highest_NQR_line_MHz": 0.57}, "Cr2": {"Vzz_1e21_V_per_m2": -0.35, "asymmetry": 0.0, "Vzz_axis": "along c", "isotope": "53Cr", "quadrupole_coupling_size_MHz": 1.27, "highest_NQR_line_MHz": 0.634}, "Fe": {"Vzz_1e21_V_per_m2": -1.09, "asymmetry": 0.0}, "Pd1": {"Vzz_1e21_V_per_m2": -4.07, "asymmetry": 0.0, "isotope": "105Pd", "quadrupole_coupling_size_MHz": 65.0, "highest_NQR_line_MHz": 19.5}, "Pd2": {"Vzz_1e21_V_per_m2": -2.95, "asymmetry": 0.0, "isotope": "105Pd", "quadrupole_coupling_size_MHz": 47.0, "highest_NQR_line_MHz": 14.1}, "Pd3": {"Vzz_1e21_V_per_m2": -3.98, "asymmetry": 0.0, "isotope": "105Pd", "quadrupole_coupling_size_MHz": 63.5, "highest_NQR_line_MHz": 19.1}, "Pd4": {"Vzz_1e21_V_per_m2": -3.97, "asymmetry": 0.11, "isotope": "105Pd", "quadrupole_coupling_size_MHz": 63.3, "highest_NQR_line_MHz": 18.9}, "Pd5": {"Vzz_1e21_V_per_m2": -3.04, "asymmetry": 0.18, "isotope": "105Pd", "quadrupole_coupling_size_MHz": 48.4, "highest_NQR_line_MHz": 14.4}}}, "structure": {"cell": {"a": 3.89, "c": 15.512}, "sites": [["Cr", "1a", 0, 0, 0], ["Cr", "2g", 0, 0, 0.2515], ["Fe", "1b", 0, 0, 0.5], ["Pd", "1c", 0.5, 0.5, 0], ["Pd", "1d", 0.5, 0.5, 0.5], ["Pd", "2h", 0.5, 0.5, 0.2518], ["Pd", "4i", 0, 0.5, 0.1256], ["Pd", "4i", 0, 0.5, 0.378]], "relaxed_in": "r²SCAN", "starting_structure": "a calculated one from the Alexandria database"}, "ground_state": {"method": "r²SCAN", "program": "our DFT code", "energy_above_hull_meV_per_atom": 7, "magnetic_order": "antiferromagnetic"}, "notes_on_the_results": {"notes": ["By Löwdin's projections, Cr1's d orbitals hold 4.84 electrons, and dxy + dx²−y² − (dxz + dyz)/2 − dz² is +0.02, with z along the axis of Vzz; Cr2's d orbitals hold 4.85 electrons, and dxy + dx²−y² − (dxz + dyz)/2 − dz² is −0.02, with z along the axis of Vzz. These counts move charge from anions to cations, so they compare only between sites with like neighbours, and to about 0.03 electron. A positive imbalance makes Vzz more positive, but uneven p orbitals, which aren't counted, often outweigh it.", "The gradient at Pd1, Pd2, Pd3, Pd4 and Pd5 is what is left of large parts that cancel. In our repeats of gradients over 0.3 × 10²¹ V/m² that passed our other checks, our DFT code's and VASP's sizes differed by over a quarter at 3 of 36 sites of Pd and 12 of 55 of Pt.", "At Fe, Pd1, Pd2, Pd3, Pd4 and Pd5, a coarser mesh of k-points may change the gradient by up to a quarter, or by 0.04 × 10²¹ V/m² where it is small."]}, "run_times": {"this_property": ["Our DFT code, r²SCAN single point with electric field gradients, 2 runs (32 atoms, spin-polarised): 92 s (128 k-points) and 1.7 min (256 k-points) on 16 vCPUs (AMD EPYC).", "Our DFT code, r²SCAN single point (32 atoms, 324 k-points, spin-polarised): 2.0 min on 16 vCPUs (AMD EPYC).", "Together these used 83 vCPU-minutes."]}}